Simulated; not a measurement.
{"formula": "C12H8CuMo3N4O11", "space_group": "P-1", "property": "magnetic ground state among collinear orders", "method": {"name": "r²SCAN+rVV10", "program": "dft", "known_error": "On insulators without a U in our tests, it told rightly whether a magnet has a net moment or is an antiferromagnet in 124 of 135, missed measured ordered moments by 0.4 μB on average, and gave an order to 9 of 22 that really have none. Its competing phases and elements may have used any of our builds. Put on one zero, their energies agreed within 0.13 meV per atom in nine of ten, but about one magnetic run in fifty ended in another state."}, "notes": ["The moments are spins alone, and a site's is that within a sphere whose radius is about 0.4 of its atom's shortest bond.", "A label such as O2 counts that element's sites, in the structure's order.", "r²SCAN binds monovalent Cu in oxides too weakly against divalent Cu and the metal, by about 0.1 eV for each Cu atom in our test against measurement. So it makes Cu₂O unstable against CuO and Cu, though the real one is stable.", "Without a U, the gap in r²SCAN+rVV10 of a compound with moments on an open d shell can be several times too narrow."], "caution": "Some of these results are doubtful; see the notes after them.", "structure": {"cell": {"a": 8.21, "b": 9.035, "c": 13.191, "alpha": 109.46, "beta": 93.36, "gamma": 110.21}, "sites": [["Cu", "2i", 0.0456, 0.082, 0.3169], ["Mo", "2i", 0.0456, 0.2719, 0.6097], ["Mo", "2i", 0.0482, 0.3335, 0.9411], ["Mo", "2i", 0.0973, 0.4006, 0.1984], ["C", "2i", 0.3, 0.0794, 0.8253], ["C", "2i", 0.3119, 0.0473, 0.6449], ["C", "2i", 0.3315, 0.6877, 0.6623], ["C", "2i", 0.3677, 0.1876, 0.2408], ["C", "2i", 0.3963, 0.7576, 0.8635], ["C", "2i", 0.3962, 0.6789, 0.5667], ["C", "2i", 0.4223, 0.26, 0.4283], ["C", "2i", 0.4173, 0.8391, 0.2276], ["C", "2i", 0.4272, 0.8055, 0.0351], ["C", "2i", 0.452, 0.7508, 0.7605], ["C", "2i", 0.4841, 0.1467, 0.8541], ["C", "2i", 0.4949, 0.1111, 0.667], ["O", "2i", 0.0194, 0.2713, 0.4779], ["O", "2i", 0.0244, 0.2409, 0.2516], ["O", "2i", 0.0363, 0.5721, 0.3018], ["O", "2i", 0.0532, 0.8607, 0.1674], ["O", "2i", 0.0616, 0.5293, 0.0958], ["O", "2i", 0.0738, 0.9386, 0.3966], ["O", "2i", 0.0817, 0.2512, 0.0535], ["O", "2i", 0.2568, 0.4154, 0.92], ["O", "2i", 0.2664, 0.3332, 0.6568], ["O", "2i", 0.3189, 0.4901, 0.2429], ["O", "2i", 0.479, 0.191, 0.0459], ["N", "2i", 0.2172, 0.0301, 0.7224], ["N", "2i", 0.2394, 0.7268, 0.8876], ["N", "2i", 0.2594, 0.759, 0.998], ["N", "2i", 0.3072, 0.1905, 0.3328], ["H", "2i", 0.1906, 0.6479, 0.6606], ["H", "2i", 0.217, 0.0611, 0.8846], ["H", "2i", 0.2373, 0.0078, 0.5635], ["H", "2i", 0.2693, 0.1315, 0.166], ["H", "2i", 0.2748, 0.791, 0.2087], ["H", "2i", 0.3065, 0.6247, 0.4883], ["H", "2i", 0.3669, 0.2655, 0.5015], ["H", "2i", 0.4323, 0.8772, 0.3977]], "relaxed_in": "r²SCAN+rVV10", "starting_structure": "a measured one from the Crystallography Open Database"}, "values": {"magnetic_order": "antiferromagnetic", "kind_of_order_is_decided_in_this_method": true, "net_moment_μB_per_formula_unit": 0.0, "site_moments_μB": {"Cu": [0.67, -0.67], "O2": [0.05, -0.05], "O6": [0.05, -0.05], "N1": [0.05, -0.05], "N4": [0.05, -0.05]}, "list_of_orders": [{"order": "spins opposed in all of the Cu–Cu pairs at 5.52 Å, all at 7.81 Å, all at 7.93 Å and all at 8.21 Å", "energy_meV_per_magnetic_atom": -0.7}, {"order": "spins opposed in all of the Cu–Cu pairs at 5.52 Å, all at 7.81 Å, none at 7.93 Å and all at 8.21 Å", "energy_meV_per_magnetic_atom": -0.7}, {"order": "the ground state's order (spins opposed in all of the Cu–Cu pairs at 5.52 Å, all at 7.81 Å, all at 7.93 Å and none at 8.21 Å)", "energy_meV_per_magnetic_atom": -0.7}, {"order": "spins opposed in all of the Cu–Cu pairs at 5.52 Å, all at 7.81 Å, none at 7.93 Å and none at 8.21 Å", "energy_meV_per_magnetic_atom": -0.7}, {"order": "parallel spins", "energy_meV_per_magnetic_atom": 0}]}, "ground_state": {"method": "r²SCAN+rVV10", "program": "dft", "energy_above_hull_meV_per_atom": 223}, "notes_on_the_results": {"notes": ["By their coarse meshes of k-points, the list's energies can be several meV off.", "The lowest orders that were compared lie within 1 meV per magnetic atom of each other, so in this method the crystal would order only below about 10 K, if at all, unless other pairs of spins couple more strongly.", "Spins are opposed in all of the Cu–Cu pairs at 5.52 Å and in all at 7.81 Å. The spins form alternating (001) layers, 4.5 to 7.7 Å apart.", "This is the lowest state found from 17 collinear starts. The list's distances and energies, per Cu, are from rougher runs with fewer k-points, on the structure relaxed from parallel spins. With the full k-points, and relaxed only where that promised a gain, this state lies 0.7 meV per Cu below parallel spins. Relaxing this order promised next to no gain, so its structure is the one to which the parallel start relaxed. The list leaves out further states, from −0.7 up."]}}